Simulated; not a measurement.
{"step": "Mo(CH2CHCH2)* → Mo* + CH2CHCH2*", "face": "Mo(110)", "about": "Part of a network of reactions for the thermal atomic layer deposition of Mo on itself. The slab was cut from the crystal at rev-vdW-DF2's lattice (a = 3.149 Å), and is 6.7 Å thick, with its lowest 50% of atoms held. In rev-vdW-DF2's tests of this slab with Cl, CO and an adatom, a finer k-mesh than the energies' moved an energy of adsorption by up to 0.03 eV (1.5%), a wider cell (where the site was the same) by 0.02 eV (0.8%), and more held layers by 0.02 eV (0.9%), where the percentages are of those energies' mean size. ", "method": "Plane-wave PAW DFT in our DFT code. rev-vdW-DF2 made the structures and vibrations, from starts that learned potentials proposed, and r²SCAN+rVV10, optB88-vdW and RPBE are single points on those structures. optB88-vdW is close kin to rev-vdW-DF2, so their agreement shows little, and RPBE has no dispersion, so it binds large fragments too weakly. A star marks what is adsorbed. Each fragment is alone in its cell on a clean face, where a film that grows is crowded and rough. Energies are electronic, with no zero-point energy unless they say so. The slab is Mo64, with its lowest 32 atoms held, in a cell of 1.12 nm² by 22.5 Å, with a dipole correction. Its k-mesh is 2×2 shifted for structures and 3×3 for energies, which are extrapolated from a Gaussian smearing of 0.2 eV. Each energy had a search for lower electronic states. rev-vdW-DF2's also tested for a magnet, and the other methods have spin only where it found one. Wavenumbers are with the slab held still, so by the reduced mass the stretch of a bond to one of its atoms is too low, by up to about half where that atom is much the lighter. Reactants and products are each at their lowest found, and apart, from runs that aren't among those timed here. Atoms count as bonded within 1.22 times the sum of their covalent radii plus 0.1 Å, and hollows of different stacking aren't told apart.", "search": "The learned potential PET-MAD began 32 scans, and refined the lowest, which it also tried at 24 other places. Another learned potential climbed from 32 copies of the lowest tops. DFT tried 2 of the lowest paths, and a lower one may exist. Moves between sites and conformers are taken to be faster than the step. One calculator jumped between all these structures, which is the likely cause of any warning on its trajectory's energy.", "known_errors": ["Against 15 barriers of small molecules on Ru, Rh, Ir and NiAl, derived from measurements (three are those of functionals that match molecular beams, one of them RPBE), the mean absolute error was 0.41 eV (46% of the mean size) in rev-vdW-DF2, 0.50 (55%) in r²SCAN+rVV10, 0.35 (39%) in optB88-vdW and 0.16 (18%) in RPBE. On average rev-vdW-DF2 put the 7 from the gas 0.56 eV (77%) too low, the 5 splittings on the surface 0.29 eV (31%) too low and the 3 recombinations 0.28 eV (22%) too high. In rev-vdW-DF2, 29 differences between them of over 0.2 eV (0.87 on average) were 58% off, and 86% had the right sign. So rev-vdW-DF2 missed our pass mark (0.2 eV and 25%, with differences under 50% off and 85% right in sign). RPBE met it. Trends between faces are barely tested. No measured case had a halogen, a precursor or a large ligand, or was on Mo or a silicide.", "In all 26 whole reactions that were checked against tabulated enthalpies (of metal halides, carbonyls and RuO₄), all four methods put the way from the gaseous precursor to the film too far uphill, by a mean 1.6 to 1.9 eV a molecule (47% to 57% of the mean size). Their spread doesn't show this error, and how it's shared among the steps is unknown.", "A random 162 steps were searched again on PET-MAD alone, about three times as hard and from another seed. In rev-vdW-DF2 its top was over 0.1 eV lower (about 14% of a typical barrier) in 24, and that much higher in 11. Only 10 of the lower ones were converged saddles that lead to the products, and those were at most 0.5 eV lower.", "As a test of the program alone, VASP made r²SCAN+rVV10 single points on the same structures for 1099 steps of smaller fragments without spin. Its barriers differed from our DFT code's by a mean 0.004 eV (0.6% of their mean size), and by at most 0.03."], "outcome": "The top is a saddle that was converged on DFT's forces, with a negative curvature along its mode. DFT relaxations from its two sides gave the structures before and after it. Those could stop at 0.05 eV/Å, so either may be a shelf and no true minimum.", "top_above_the_reactants_eV": {"rev-vdW-DF2": 0.54, "r²SCAN+rVV10": 0.53, "optB88-vdW": 0.51, "RPBE": 0.51, "range": "0.03 eV, 6% of their mean size (0.03 eV without RPBE)"}, "reaction_energy_eV": {"rev-vdW-DF2": -0.13, "r²SCAN+rVV10": -0.14, "optB88-vdW": -0.15, "RPBE": -0.2, "range": "0.07 eV, 45% of their mean size (0.02 eV without RPBE)", "signs": "agree"}, "rates": {"about": "By transition-state theory, at kT/h over the highest in free energy of the top and the two sides, with no tunnelling, diffusion or count of equivalent paths. Where two fragments meet, a constant is per site, and is to be multiplied by both coverages. The adsorbate's atoms vibrate harmonically on a rigid slab, with imaginary modes and those under 50 cm⁻¹ raised to that, which understates the entropy of what is loosely bound.", "°C": [200, 300, 400], "forward": {"rev-vdW-DF2_zero_point_change_to_the_top_eV": -0.01, "rev-vdW-DF2_prefactor_over_the_top_at_300_°C_per_s": "2.6e+12", "log10_rate_constant_per_s": {"rev-vdW-DF2": [6.8, 7.8, 8.5], "r²SCAN+rVV10": [6.8, 7.8, 8.5], "optB88-vdW": [7.0, 8.0, 8.6], "RPBE": [7.0, 8.0, 8.6], "range": [0.2, 0.2, 0.1], "range_without_RPBE": [0.2, 0.2, 0.1]}}, "backward": {"rev-vdW-DF2_zero_point_change_to_the_top_eV": -0.02, "rev-vdW-DF2_prefactor_over_the_top_at_300_°C_per_s": "1.8e+12", "log10_rate_constant_per_s": {"rev-vdW-DF2": [5.4, 6.6, 7.4], "r²SCAN+rVV10": [5.2, 6.5, 7.3], "optB88-vdW": [5.4, 6.6, 7.4], "RPBE": [4.9, 6.2, 7.1], "range": [0.5, 0.4, 0.3], "range_without_RPBE": [0.2, 0.1, 0.1]}}}, "in_rev-vdW-DF2": {"apart": {"Mo(CH2CHCH2)*": "Mo to 4 Mo; C to 3 Mo; H to 1 Mo; C to 1 Mo; C to 2 Mo", "Mo*": "Mo to 4 Mo", "CH2CHCH2*": "C to 2 Mo; H to 1 Mo (×2); C to 1 Mo; C to 3 Mo"}, "along_the_path": {"before": {"eV_against_the_top_on_the_structures_mesh": -0.07, "parting_Mo1–C5_Å": 2.55, "bonded": "Mo to 4 Mo; C to 3 Mo; H to 1 Mo (×2); C to 1 Mo; C to 2 Mo"}, "top": {"eV_against_the_top_on_the_structures_mesh": 0.0, "parting_Mo1–C5_Å": 3.01, "bonded": "Mo to 4 Mo; C to 3 Mo; H to 1 Mo (×2); C to 1 Mo; C to 2 Mo"}, "after": {"eV_against_the_top_on_the_structures_mesh": -0.62, "parting_Mo1–C5_Å": 4.23, "bonded": "Mo to 4 Mo; C to 3 Mo; H to 1 Mo (×2); C to 1 Mo; C to 2 Mo"}}, "at_the_top": {"bonds_to_the_slab_Å": {"Mo1–Mo(s)": [2.31, 2.37, 3.05, 3.07], "C2–Mo(s)": [2.35, 2.4, 2.46], "H4–Mo(s)": [2.11], "C5–Mo(s)": [2.14], "C7–Mo(s)": [2.29, 2.45], "H8–Mo(s)": [2.12]}, "own_bonds_Å": {"C2–H3": 1.12, "C2–H4": 1.15, "C2–C5": 1.48, "C5–H6": 1.1, "C5–C7": 1.47, "C7–H8": 1.14, "C7–H9": 1.11}, "bader_charge_e": -1.01, "bader_charges_e": {"Mo1": -0.0, "C2": -0.41, "H3": 0.03, "H4": -0.03, "C5": -0.21, "H6": 0.0, "C7": -0.37, "H8": -0.02, "H9": 0.02}, "work_function_eV": {"clean": 4.84, "with_it": 4.13}, "d_band_centre_of_the_bonded_atoms_when_clean_eV": -0.21, "largest_move_of_a_slab_atom_Å": 0.21, "wavenumbers_cm-1": "68i 121 146 193 233 260 337 375 446 533 669 696 734 919 950 1026 1060 1096 1126 1234 1283 1326 2432 2529 2780 2899 2909", "structure_Å": "Mo1 0.00 0.00 1.83; C2 -1.79 -3.49 1.80; H3 -2.67 -2.97 2.24; H4 -1.88 -4.61 2.05; C5 -0.51 -2.93 2.30; H6 -0.51 -2.23 3.16; C7 0.71 -3.67 1.93; H8 0.62 -4.79 2.12; H9 1.63 -3.30 2.41; Mo(s) -0.33 -2.59 0.20; Mo(s) -1.36 -0.07 -0.04; Mo(s) 1.54 -0.10 0.03; Mo(s) 0.58 2.43 0.07; Mo(s) -2.10 -5.18 0.04; Mo(s) -3.10 -2.61 0.00; Mo(s) 0.71 -5.25 0.06"}}, "run_times": ["a search for a fragment's poses with the learned potential PET-MAD (73 atoms): 342 s on 16 vCPUs (AMD EPYC).", "a search for a step's saddles with the learned potential PET-MAD (73 atoms): 636 s on 16 vCPUs (AMD EPYC).", "rev-vdW-DF2 search for a saddle and its ends in our DFT code, with the learned potential PET-MAD choosing the steps (73 atoms): 824 s on 16 vCPUs (AMD EPYC).", "rev-vdW-DF2 relaxation of a slab in our DFT code (64 atoms): 29 s on 16 vCPUs (AMD EPYC).", "rev-vdW-DF2 single point on a slab in our DFT code, with a search for lower electronic states, 3 runs (64 to 73 atoms): 19 to 325 s each on 16 vCPUs (AMD EPYC).", "r²SCAN+rVV10 single point on a slab in our DFT code, with a search for lower electronic states, 2 runs (64 to 73 atoms): 123 to 152 s each on 16 vCPUs (AMD EPYC).", "optB88-vdW single point on a slab in our DFT code, with a search for lower electronic states, 2 runs (64 to 73 atoms): 37 to 57 s each on 16 vCPUs (AMD EPYC).", "RPBE single point on a slab in our DFT code, with a search for lower electronic states, 2 runs (64 to 73 atoms): 32 to 76 s each on 16 vCPUs (AMD EPYC).", "searches for saddles and their ends with a learned potential, and not DFT (73 atoms): 20 s on one shared H100.", "rev-vdW-DF2 force constants of an adsorbate by finite differences in our DFT code, 2 runs (73 atoms): 367 to 443 s each on 16 vCPUs (AMD EPYC)."]}